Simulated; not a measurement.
{"formula": "Y3MgCuAu2In2", "space_group": "Amm2", "property": "orbital make-up of the electronic states", "method": {"name": "r²SCAN, with Löwdin's projections of the states", "program": "our DFT code", "known_error": "In our tests on 61 crystals, our DFT code and VASP agreed within 0.05 eV on a centre and 1 point on a share nine times in ten, but another choice of orbitals often changes a share by 10 to 60% of itself, and typically moves a centre by 0.1 eV, or by 0.3 for an early metal's d and 0.7 for a metal's p."}, "notes": ["Our DFT code projects the states on free atoms' orbitals, made orthogonal by Löwdin's method, and our own script averages over energy, so counts and shares are approximate.", "A shell's centre is the mean energy of the middle 80% of its filled states, over all its element's atoms, and its marks are the means around their 10% and 90% points. Its count includes its share of the bonds, so a formally empty shell has one too.", "Energies are from the Fermi level, and states are counted down to −12 eV, or −17 for Y 4d, In 5s and In 5p. A shell may have gaps between its marks, so its centre is a mean and needn't be a level. Weight in a distant band can pull a mark far out, and the centre too.", "Densities of states are of both spins, and are converged to about 5%, except beside narrow peaks and in dips. Those at the Fermi level are averaged over about 0.1 eV, so beside a steep edge they take in its tail.", "The rest of the states lies in shells that aren't named, such as most elements' outer s, or in no orbital, as between the atoms. Most metals' empty p shells aren't projected on, so their neighbours' counts and shares take in part of that weight.", "The d shell of Y is wide enough to take in part of the neighbours' states, so its weight in the filled states and at the Fermi level can be too high.", "These states are calculated without spin–orbit coupling, which would split Au 5d and In 5p."], "structure": {"cell": {"a": 3.906, "b": 13.283, "c": 7.661}, "sites": [["Y", "2a", 0, 0, 0], ["Y", "4d", 0, 0.2056, 0.3887], ["Mg", "2b", 0.5, 0, 0.3502], ["Cu", "2a", 0, 0, 0.5898], ["Au", "4e", 0.5, 0.1629, 0.0973], ["In", "4e", 0.5, 0.1223, 0.7113]], "relaxed_in": "r²SCAN", "starting_structure": "a calculated one from the Open Quantum Materials Database"}, "values": {"filled_shells": {"Y 4d": {"electrons_per_atom": 2.2, "centre_eV": -2.25, "lower_mark_eV": -5.7, "upper_mark_eV": -0.2}, "Cu 3d": {"electrons_per_atom": 9.7, "centre_eV": -3.29, "lower_mark_eV": -3.7, "upper_mark_eV": -2.7}, "Au 5d": {"electrons_per_atom": 9.5, "centre_eV": -5.15, "lower_mark_eV": -5.6, "upper_mark_eV": -4.5}, "In 5s": {"electrons_per_atom": 1.2, "centre_eV": -5.86, "lower_mark_eV": -8.1, "upper_mark_eV": -2.1}, "In 5p": {"electrons_per_atom": 2.6, "centre_eV": -2.52, "lower_mark_eV": -5.9, "upper_mark_eV": -0.4}}, "states_at_the_fermi_level_per_eV_per_atom": 0.54, "mean_states_per_eV_per_atom_in_ranges_from_the_fermi_level": {"−1.5 to 0 eV": 0.55, "−0.3 to 0 eV": 0.59, "0 to 0.3 eV": 0.45, "0 to 1.5 eV": 0.51}, "shares_at_the_fermi_level_percent": {"Y 4d": 53, "In 5p": 20, "Au 5d": 3, "In 5s": 2, "Cu 3d": 1, "the rest": 22}, "states_at_the_fermi_level_per_eV_per_atom_of_its_element": {"Y 4d": 0.85, "Cu 3d": 0.059, "Au 5d": 0.062, "In 5s": 0.037, "In 5p": 0.47}}, "ground_state": {"method": "r²SCAN", "program": "our DFT code", "energy_above_hull_meV_per_atom": 0, "magnetic_order": "none"}, "notes_on_the_results": {"notes": ["Within 1.5 eV of the Fermi level the density of states, per eV and atom and averaged over about 0.1 eV, is highest (0.80) at the upper end of that range. Within 1.5 eV of the Fermi level it is lowest (0.30) at +0.45 eV."]}, "run_times": {"this_property": ["Our DFT code, r²SCAN single point with density of states (9 atoms, 324 k-points, 1,700-point k-mesh for the density of states): 52 s on 16 vCPUs (AMD EPYC)."]}}